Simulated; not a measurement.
{"material": "amorphous Dy₀.₇La₀.₃O₁.₅ on 4H-SiC", "family": "amorphous insulators on GaN and silicon carbide", "design": {"channel": "4H-SiC", "host": "Dy", "guest": "La", "share": 0.3, "nitrogen": 0}, "what": "one periodic stack of amorphous Dy₀.₇La₀.₃O₁.₅ and 4H-SiC(0001), with two interfaces", "formula": "Dy25La11C120H24O66Si120", "method": "Quenched from the melt with the learned potential PET-MAD, and partly relaxed in r²SCAN (our DFT code) with the channel's inner planes held. The barriers use this stack's line-up, HSE06 edges for the channel, and dielectric-dependent PBE0 edges for the vibrating glass. The channel is two mirrored halves, whose backs are capped with hydrogen and face each other across a gap.", "check_against_measurements": {"summary": "Barriers for holes were compared with 18 photoemission values from three groups, mostly of simple oxides on GaN. A change of insulator within one group's values was 0.63 eV off, against 1.03 eV for predicting no change, but among the metal oxides alone it was hardly better than predicting no change. Barriers for electrons failed the same check (1.6 eV off, no better than no change), and oxynitrides, the interface's own dipole and the other properties are unchecked.", "properties": {"barrier for holes": {"bar": "missed, with an error in a change of 0.63 eV, where 0.5 was allowed and predicting no change gives 1.03", "least_change_taken_as_resolved": "0.65 eV"}}, "failed": {"barrier for electrons": "an error in a change of 1.63 eV, against a bar of 0.50 and 1.60 for predicting no change"}}, "known_limit": "Against 12 measured cases on GaN and SiC, ten of this method's conduction edges were within about 0.8 eV, as often high as low. MgO's was about 3 eV too low, and that of an oxide of Al and Ti 1.5 eV too high. So a change in the barrier for electrons between insulators was no better than predicting none. Where our DFT code holds a lanthanide's 4f shell in the core, it uses pslibrary's PAW files with an added f projector. That projector was set by agreement with VASP, so a repeat in VASP isn't wholly independent.", "caveats": ["The learned potential treated Dy as Y. DFT has Dy with its 4f shell in the core, so the edges leave out any 4f levels.", "By our own rule, a cell is partly crystallised if its cations' strongest Bragg peak is over half a perfect crystal's. Glassy ones have 0.15 to 0.4 of it, and some lie between.", "The hybrid's gaps of these glasses can miss those of real films by about 2 eV either way. Silica's is 9.9 eV against a measured 8.9 (Afanas'ev and Stesmans, 2000), and MgO's barriers on GaN are 2.3 eV for holes and 0.1 for electrons, against a measured 1.2 and 2.8 (Supardan and colleagues, 2019)."], "caution": "Some of these results are doubtful; see the notes after them.", "quench_ps": 13.8, "partly_crystallised": false, "strongest_bragg_peak_of_the_cations": 0.379, "barriers_ev": {"electrons": -0.275, "holes": 2.605}, "r2scan_gap_at_one_k_point_ev": 2.123, "largest_force_left_ev_angstrom": 0.075, "structure_from_learned_potential": {"lattice_angstrom": [[9.228, 5.328, 0.0], [-9.228, 5.328, 0.0], [0.0, 0.0, 45.497]], "sites_fractional": [["Si", 0.998, 0.5016, 0.6024], ["Si", 0.169, 0.8445, 0.6016], ["Si", 0.0047, 0.0055, 0.6015], ["Si", 0.1691, 0.3412, 0.6032], ["Si", 0.3302, 0.6708, 0.6021], ["Si", 0.3375, 0.1725, 0.6017], ["Si", 0.5045, 0.5034, 0.6041], ["Si", 0.6564, 0.8297, 0.6021], ["Si", 0.4992, 0.0041, 0.6042], ["Si", 0.6713, 0.3383, 0.6044], ["Si", 0.8364, 0.6799, 0.6024], ["Si", 0.8327, 0.1611, 0.6032], ["C", 0.1638, 0.6701, 0.5888], ["C", 0.3367, 0.0063, 0.588], ["C", 0.1698, 0.1738, 0.5886], ["C", 0.3369, 0.5051, 0.5894], ["C", 0.496, 0.8371, 0.5885], ["C", 0.5055, 0.3384, 0.5893], ["C", 0.6655, 0.6687, 0.5884], ["C", 0.831, 0.9964, 0.5889], ["C", 0.6694, 0.1702, 0.5901], ["C", 0.8335, 0.5064, 0.5899], ["C", 0.0022, 0.8398, 0.5875], ["C", 0.9983, 0.3335, 0.5894], ["Si", 0.166, 0.6672, 0.5472], ["Si", 0.3342, 0.0011, 0.547], ["Si", 0.1672, 0.168, 0.5471], ["Si", 0.3343, 0.5008, 0.5475], ["Si", 0.4991, 0.8341, 0.5471], ["Si", 0.5015, 0.3345, 0.5475], ["Si", 0.6661, 0.6667, 0.5471], ["Si", 0.8326, 0.9991, 0.5472], ["Si", 0.667, 0.1674, 0.5478], ["Si", 0.8329, 0.5009, 0.5476], ["Si", 0.0002, 0.8343, 0.5466], ["Si", 0.9995, 0.3331, 0.5474], ["C", 0.1667, 0.5, 0.5333], ["C", 0.3333, 0.8333, 0.5333], ["C", 0.1667, 1.0, 0.5333], ["C", 0.3333, 0.3333, 0.5333], ["C", 0.5, 0.6667, 0.5333], ["C", 0.5, 0.1667, 0.5333], ["C", 0.6667, 0.5, 0.5333], ["C", 0.8333, 0.8333, 0.5333], ["C", 0.6667, 1.0, 0.5333], ["C", 0.8333, 0.3333, 0.5333], ["C", 0.0, 0.6667, 0.5333], ["C", 0.0, 0.1667, 0.5333], ["Si", 0.1667, 0.5, 0.4916], ["Si", 0.3333, 0.8333, 0.4916], ["Si", 0.1667, 1.0, 0.4916], ["Si", 0.3333, 0.3333, 0.4916], ["Si", 0.5, 0.6667, 0.4916], ["Si", 0.5, 0.1667, 0.4916], ["Si", 0.6667, 0.5, 0.4916], ["Si", 0.8333, 0.8333, 0.4916], ["Si", 0.6667, 1.0, 0.4916], ["Si", 0.8333, 0.3333, 0.4916], ["Si", 0.0, 0.6667, 0.4916], ["Si", 0.0, 0.1667, 0.4916], ["C", 0.1667, 0.6667, 0.4778], ["C", 0.3333, 0.0, 0.4778], ["C", 0.1667, 0.1667, 0.4778], ["C", 0.3333, 0.5, 0.4778], ["C", 0.5, 0.8333, 0.4778], ["C", 0.5, 0.3333, 0.4778], ["C", 0.6667, 0.6667, 0.4778], ["C", 0.8333, 0.0, 0.4778], ["C", 0.6667, 0.1667, 0.4778], ["C", 0.8333, 0.5, 0.4778], ["C", 0.0, 0.8333, 0.4778], ["C", 0.0, 0.3333, 0.4778], ["Si", 0.1667, 0.6667, 0.4363], ["Si", 0.3333, 0.0, 0.4363], ["Si", 0.1667, 0.1667, 0.4363], ["Si", 0.3333, 0.5, 0.4363], ["Si", 0.5, 0.8333, 0.4363], ["Si", 0.5, 0.3333, 0.4363], ["Si", 0.6667, 0.6667, 0.4363], ["Si", 0.8333, 0.0, 0.4363], ["Si", 0.6667, 0.1667, 0.4363], ["Si", 0.8333, 0.5, 0.4363], ["Si", 0.0, 0.8333, 0.4363], ["Si", 0.0, 0.3333, 0.4363], ["C", 1.0, 0.5, 0.4226], ["C", 0.1667, 0.8333, 0.4226], ["C", 0.0, 0.0, 0.4226], ["C", 0.1667, 0.3333, 0.4226], ["C", 0.3333, 0.6667, 0.4226], ["C", 0.3333, 0.1667, 0.4226], ["C", 0.5, 0.5, 0.4226], ["C", 0.6667, 0.8333, 0.4226], ["C", 0.5, 1.0, 0.4226], ["C", 0.6667, 0.3333, 0.4226], ["C", 0.8333, 0.6667, 0.4226], ["C", 0.8333, 0.1667, 0.4226], ["Si", 1.0, 0.5, 0.381], ["Si", 0.1667, 0.8333, 0.381], ["Si", 0.0, 0.0, 0.381], ["Si", 0.1667, 0.3333, 0.381], ["Si", 0.3333, 0.6667, 0.381], ["Si", 0.3333, 0.1667, 0.381], ["Si", 0.5, 0.5, 0.381], ["Si", 0.6667, 0.8333, 0.381], ["Si", 0.5, 1.0, 0.381], ["Si", 0.6667, 0.3333, 0.381], ["Si", 0.8333, 0.6667, 0.381], ["Si", 0.8333, 0.1667, 0.381], ["C", 0.1667, 0.6667, 0.3671], ["C", 0.3333, 0.0, 0.3671], ["C", 0.1667, 0.1667, 0.3671], ["C", 0.3333, 0.5, 0.3671], ["C", 0.5, 0.8333, 0.3671], ["C", 0.5, 0.3333, 0.3671], ["C", 0.6667, 0.6667, 0.3671], ["C", 0.8333, 0.0, 0.3671], ["C", 0.6667, 0.1667, 0.3671], ["C", 0.8333, 0.5, 0.3671], ["C", 0.0, 0.8333, 0.3671], ["C", 0.0, 0.3333, 0.3671], ["H", 0.1667, 0.6667, 0.3436], ["H", 0.3333, 0.0, 0.3436], ["H", 0.1667, 0.1667, 0.3436], ["H", 0.3333, 0.5, 0.3436], ["H", 0.5, 0.8333, 0.3436], ["H", 0.5, 0.3333, 0.3436], ["H", 0.6667, 0.6667, 0.3436], ["H", 0.8333, 0.0, 0.3436], ["H", 0.6667, 0.1667, 0.3436], ["H", 0.8333, 0.5, 0.3436], ["H", 0.0, 0.8333, 0.3436], ["H", 0.0, 0.3333, 0.3436], ["Si", 0.997, 0.4935, 0.9996], ["Si", 0.1635, 0.8298, 0.0017], ["Si", 0.9994, 0.0001, 0.9994], ["Si", 0.1662, 0.3371, 0.0004], ["Si", 0.3296, 0.6689, 0.9995], ["Si", 0.3308, 0.1648, 0.9993], ["Si", 0.4956, 0.5029, 0.9988], ["Si", 0.6607, 0.8298, 0.9983], ["Si", 0.5004, 0.0004, 0.9991], ["Si", 0.6722, 0.3304, 0.9989], ["Si", 0.8293, 0.6654, 0.9983], ["Si", 0.8329, 0.1599, 0.0005], ["C", 0.1621, 0.6626, 0.0141], ["C", 0.3322, 0.9995, 0.0135], ["C", 0.1665, 0.1675, 0.0133], ["C", 0.3328, 0.5028, 0.0139], ["C", 0.4984, 0.8337, 0.0133], ["C", 0.5012, 0.334, 0.0111], ["C", 0.6639, 0.6652, 0.0127], ["C", 0.8303, 0.9932, 0.0136], ["C", 0.667, 0.1649, 0.0137], ["C", 0.8324, 0.5, 0.0129], ["C", 0.9964, 0.8315, 0.0133], ["C", 0.9974, 0.3297, 0.0143], ["Si", 0.1658, 0.6656, 0.0554], ["Si", 0.3334, 0.0002, 0.0552], ["Si", 0.1665, 0.1666, 0.0551], ["Si", 0.3336, 0.5009, 0.0553], ["Si", 0.5001, 0.8336, 0.0549], ["Si", 0.5004, 0.3337, 0.0544], ["Si", 0.6662, 0.6665, 0.0548], ["Si", 0.8325, 0.9984, 0.0551], ["Si", 0.6667, 0.1664, 0.0552], ["Si", 0.8331, 0.5001, 0.0549], ["Si", 0.9988, 0.8328, 0.0551], ["Si", 0.9996, 0.3328, 0.0555], ["C", 0.1667, 0.5, 0.0691], ["C", 0.3333, 0.8333, 0.0691], ["C", 0.1667, 1.0, 0.0691], ["C", 0.3333, 0.3333, 0.0691], ["C", 0.5, 0.6667, 0.0691], ["C", 0.5, 0.1667, 0.0691], ["C", 0.6667, 0.5, 0.0691], ["C", 0.8333, 0.8333, 0.0691], ["C", 0.6667, 1.0, 0.0691], ["C", 0.8333, 0.3333, 0.0691], ["C", 0.0, 0.6667, 0.0691], ["C", 0.0, 0.1667, 0.0691], ["Si", 0.1667, 0.5, 0.1107], ["Si", 0.3333, 0.8333, 0.1107], ["Si", 0.1667, 1.0, 0.1107], ["Si", 0.3333, 0.3333, 0.1107], ["Si", 0.5, 0.6667, 0.1107], ["Si", 0.5, 0.1667, 0.1107], ["Si", 0.6667, 0.5, 0.1107], ["Si", 0.8333, 0.8333, 0.1107], ["Si", 0.6667, 1.0, 0.1107], ["Si", 0.8333, 0.3333, 0.1107], ["Si", 0.0, 0.6667, 0.1107], ["Si", 0.0, 0.1667, 0.1107], ["C", 0.1667, 0.6667, 0.1245], ["C", 0.3333, 0.0, 0.1245], ["C", 0.1667, 0.1667, 0.1245], ["C", 0.3333, 0.5, 0.1245], ["C", 0.5, 0.8333, 0.1245], ["C", 0.5, 0.3333, 0.1245], ["C", 0.6667, 0.6667, 0.1245], ["C", 0.8333, 0.0, 0.1245], ["C", 0.6667, 0.1667, 0.1245], ["C", 0.8333, 0.5, 0.1245], ["C", 0.0, 0.8333, 0.1245], ["C", 0.0, 0.3333, 0.1245], ["Si", 0.1667, 0.6667, 0.166], ["Si", 0.3333, 0.0, 0.166], ["Si", 0.1667, 0.1667, 0.166], ["Si", 0.3333, 0.5, 0.166], ["Si", 0.5, 0.8333, 0.166], ["Si", 0.5, 0.3333, 0.166], ["Si", 0.6667, 0.6667, 0.166], ["Si", 0.8333, 0.0, 0.166], ["Si", 0.6667, 0.1667, 0.166], ["Si", 0.8333, 0.5, 0.166], ["Si", 0.0, 0.8333, 0.166], ["Si", 0.0, 0.3333, 0.166], ["C", 1.0, 0.5, 0.1797], ["C", 0.1667, 0.8333, 0.1797], ["C", 0.0, 0.0, 0.1797], ["C", 0.1667, 0.3333, 0.1797], ["C", 0.3333, 0.6667, 0.1797], ["C", 0.3333, 0.1667, 0.1797], ["C", 0.5, 0.5, 0.1797], ["C", 0.6667, 0.8333, 0.1797], ["C", 0.5, 1.0, 0.1797], ["C", 0.6667, 0.3333, 0.1797], ["C", 0.8333, 0.6667, 0.1797], ["C", 0.8333, 0.1667, 0.1797], ["Si", 1.0, 0.5, 0.2214], ["Si", 0.1667, 0.8333, 0.2214], ["Si", 0.0, 0.0, 0.2214], ["Si", 0.1667, 0.3333, 0.2214], ["Si", 0.3333, 0.6667, 0.2214], ["Si", 0.3333, 0.1667, 0.2214], ["Si", 0.5, 0.5, 0.2214], ["Si", 0.6667, 0.8333, 0.2214], ["Si", 0.5, 1.0, 0.2214], ["Si", 0.6667, 0.3333, 0.2214], ["Si", 0.8333, 0.6667, 0.2214], ["Si", 0.8333, 0.1667, 0.2214], ["C", 0.1667, 0.6667, 0.2352], ["C", 0.3333, 0.0, 0.2352], ["C", 0.1667, 0.1667, 0.2352], ["C", 0.3333, 0.5, 0.2352], ["C", 0.5, 0.8333, 0.2352], ["C", 0.5, 0.3333, 0.2352], ["C", 0.6667, 0.6667, 0.2352], ["C", 0.8333, 0.0, 0.2352], ["C", 0.6667, 0.1667, 0.2352], ["C", 0.8333, 0.5, 0.2352], ["C", 0.0, 0.8333, 0.2352], ["C", 0.0, 0.3333, 0.2352], ["H", 0.1667, 0.6667, 0.2587], ["H", 0.3333, 0.0, 0.2587], ["H", 0.1667, 0.1667, 0.2587], ["H", 0.3333, 0.5, 0.2587], ["H", 0.5, 0.8333, 0.2587], ["H", 0.5, 0.3333, 0.2587], ["H", 0.6667, 0.6667, 0.2587], ["H", 0.8333, 0.0, 0.2587], ["H", 0.6667, 0.1667, 0.2587], ["H", 0.8333, 0.5, 0.2587], ["H", 0.0, 0.8333, 0.2587], ["H", 0.0, 0.3333, 0.2587], ["O", 0.9578, 0.6287, 0.6955], ["La", 0.4301, 0.9117, 0.7329], ["La", 0.1553, 0.2081, 0.9302], ["O", 0.3293, 0.1637, 0.9624], ["Dy", 0.7217, 0.3339, 0.7418], ["Dy", 0.9202, 0.7289, 0.7903], ["O", 0.0035, 0.0051, 0.9633], ["Dy", 0.0958, 0.6196, 0.7363], ["O", 0.1597, 0.8236, 0.9655], ["O", 0.9088, 0.934, 0.8591], ["O", 0.1347, 0.3539, 0.7777], ["Dy", 0.1413, 0.694, 0.6631], ["O", 0.648, 0.8156, 0.9619], ["O", 0.4742, 0.5314, 0.8292], ["O", 0.2884, 0.4498, 0.8959], ["O", 0.8321, 0.1376, 0.6395], ["O", 0.6782, 0.1561, 0.8904], ["O", 0.6489, 0.935, 0.8409], ["O", 0.7708, 0.2489, 0.7805], ["O", 0.6816, 0.3437, 0.6419], ["Dy", 0.0892, 0.9581, 0.7237], ["O", 0.8271, 0.6666, 0.9615], ["O", 0.9155, 0.144, 0.8144], ["La", 0.1391, 0.9584, 0.8643], ["O", 0.2792, 0.7064, 0.7009], ["O", 0.174, 0.3524, 0.6392], ["O", 0.5168, 0.5077, 0.6405], ["La", 0.5328, 0.361, 0.9348], ["O", 0.1235, 0.9003, 0.8104], ["Dy", 0.8403, 0.2752, 0.9313], ["O", 0.9207, 0.8896, 0.7573], ["O", 0.1712, 0.3512, 0.965], ["Dy", 0.6874, 0.7234, 0.7442], ["O", 0.6201, 0.8835, 0.7433], ["O", 0.6874, 0.3253, 0.9621], ["O", 0.8411, 0.7089, 0.6379], ["O", 0.9871, 0.0894, 0.6972], ["O", 0.696, 0.7233, 0.6941], ["Dy", 0.9747, 0.3803, 0.8038], ["La", 0.0833, 0.1001, 0.796], ["La", 0.8602, 0.3026, 0.673], ["O", 0.799, 0.6066, 0.831], ["O", 0.6489, 0.1598, 0.7037], ["La", 0.8264, 0.8811, 0.9276], ["O", 0.9498, 0.3808, 0.7234], ["O", 0.3545, 0.9472, 0.8455], ["O", 0.8343, 0.1459, 0.9652], ["O", 0.9373, 0.1467, 0.9076], ["O", 0.4977, 0.0071, 0.9633], ["O", 0.7032, 0.7532, 0.7969], ["Dy", 0.738, 0.5589, 0.6732], ["O", 0.1716, 0.863, 0.6369], ["O", 0.6313, 0.8156, 0.6378], ["Dy", 0.4368, 0.6545, 0.9292], ["O", 0.6105, 0.7937, 0.8952], ["La", 0.6905, 0.9934, 0.7897], ["Dy", 0.3385, 0.5419, 0.7913], ["O", 0.2229, 0.5946, 0.8288], ["Dy", 0.4017, 0.3629, 0.8638], ["Dy", 0.4914, 0.1642, 0.6702], ["O", 0.298, 0.107, 0.6985], ["Dy", 0.5087, 0.9275, 0.8751], ["La", 0.4256, 0.6102, 0.6731], ["Dy", 0.245, 0.7811, 0.8025], ["Dy", 0.605, 0.4765, 0.7975], ["O", 0.1825, 0.1561, 0.7493], ["Dy", 0.0776, 0.2748, 0.7303], ["O", 0.3252, 0.6791, 0.964], ["O", 0.591, 0.3805, 0.703], ["Dy", 0.69, 0.7437, 0.8469], ["O", 0.2587, 0.1831, 0.833], ["O", 0.3047, 0.6864, 0.7641], ["O", 0.33, 0.1742, 0.8993], ["O", 0.0145, 0.0161, 0.6377], ["O", 0.4983, 0.014, 0.6397], ["O", 0.954, 0.4936, 0.9027], ["O", 0.0265, 0.5966, 0.7848], ["Dy", 0.8587, 0.1192, 0.8618], ["O", 0.6085, 0.4804, 0.8904], ["La", 0.766, 0.4204, 0.8648], ["Dy", 0.1854, 0.1926, 0.6656], ["O", 0.4795, 0.5174, 0.7595], ["Dy", 0.4035, 0.3154, 0.7317], ["La", 0.3232, 0.9643, 0.9323], ["Dy", 0.4211, 0.1239, 0.8107], ["O", 0.3157, 0.6702, 0.6382], ["O", 0.9858, 0.4797, 0.9637], ["O", 0.5616, 0.3146, 0.8345], ["O", 0.1789, 0.8475, 0.7464], ["O", 0.5065, 0.267, 0.7697], ["O", 0.0552, 0.8537, 0.91], ["Dy", 0.9966, 0.6554, 0.9369], ["O", 0.9919, 0.4964, 0.6389], ["O", 0.345, 0.183, 0.6375], ["O", 0.3124, 0.7523, 0.9009], ["O", 0.487, 0.5094, 0.9619], ["Dy", 0.8199, 0.9215, 0.6638], ["O", 0.4555, 0.9685, 0.7852], ["Dy", 0.1589, 0.5367, 0.8756], ["O", 0.2661, 0.378, 0.7021], ["O", 0.7648, 0.5558, 0.7595], ["O", 0.9529, 0.3607, 0.852]]}, "structure_after_r2scan": {"lattice_angstrom": [[9.228, 5.328, 0.0], [-9.228, 5.328, 0.0], [0.0, 0.0, 45.497]], "sites_fractional": [["Si", 0.998, 0.5028, 0.6034], ["Si", 0.1695, 0.8431, 0.6016], ["Si", 0.0059, 0.0042, 0.6012], ["Si", 0.1684, 0.3394, 0.6037], ["Si", 0.3316, 0.6693, 0.6023], ["Si", 0.3382, 0.1709, 0.6016], ["Si", 0.5048, 0.5013, 0.6037], ["Si", 0.657, 0.8287, 0.6021], ["Si", 0.4996, 0.0025, 0.6039], ["Si", 0.6719, 0.3372, 0.6043], ["Si", 0.8361, 0.6791, 0.6024], ["Si", 0.8321, 0.1583, 0.6026], ["C", 0.1647, 0.6689, 0.5893], ["C", 0.3368, 0.0048, 0.5879], ["C", 0.1705, 0.1732, 0.5887], ["C", 0.3364, 0.5032, 0.5897], ["C", 0.4967, 0.8358, 0.5885], ["C", 0.5057, 0.3366, 0.5892], ["C", 0.6657, 0.6678, 0.5884], ["C", 0.8319, 0.995, 0.5886], ["C", 0.6696, 0.1689, 0.59], ["C", 0.8341, 0.5062, 0.5902], ["C", 0.0027, 0.8382, 0.5875], ["C", 0.998, 0.3338, 0.5902], ["Si", 0.1659, 0.6668, 0.5473], ["Si", 0.3342, 0.0008, 0.5469], ["Si", 0.1675, 0.168, 0.5471], ["Si", 0.3342, 0.5004, 0.5476], ["Si", 0.4991, 0.8338, 0.5471], ["Si", 0.5016, 0.3341, 0.5474], ["Si", 0.6661, 0.6665, 0.5471], ["Si", 0.8327, 0.9985, 0.547], ["Si", 0.6669, 0.1671, 0.5477], ["Si", 0.8331, 0.501, 0.5477], ["Si", 0.0002, 0.834, 0.5466], ["Si", 0.9995, 0.3333, 0.5477], ["C", 0.1667, 0.5, 0.5333], ["C", 0.3333, 0.8333, 0.5333], ["C", 0.1667, 1.0, 0.5333], ["C", 0.3333, 0.3333, 0.5333], ["C", 0.5, 0.6667, 0.5333], ["C", 0.5, 0.1667, 0.5333], ["C", 0.6667, 0.5, 0.5333], ["C", 0.8333, 0.8333, 0.5333], ["C", 0.6667, 1.0, 0.5333], ["C", 0.8333, 0.3333, 0.5333], ["C", 0.0, 0.6667, 0.5333], ["C", 0.0, 0.1667, 0.5333], ["Si", 0.1667, 0.5, 0.4916], ["Si", 0.3333, 0.8333, 0.4916], ["Si", 0.1667, 1.0, 0.4916], ["Si", 0.3333, 0.3333, 0.4916], ["Si", 0.5, 0.6667, 0.4916], ["Si", 0.5, 0.1667, 0.4916], ["Si", 0.6667, 0.5, 0.4916], ["Si", 0.8333, 0.8333, 0.4916], ["Si", 0.6667, 1.0, 0.4916], ["Si", 0.8333, 0.3333, 0.4916], ["Si", 0.0, 0.6667, 0.4916], ["Si", 0.0, 0.1667, 0.4916], ["C", 0.1667, 0.6667, 0.4778], ["C", 0.3333, 0.0, 0.4778], ["C", 0.1667, 0.1667, 0.4778], ["C", 0.3333, 0.5, 0.4778], ["C", 0.5, 0.8333, 0.4778], ["C", 0.5, 0.3333, 0.4778], ["C", 0.6667, 0.6667, 0.4778], ["C", 0.8333, 0.0, 0.4778], ["C", 0.6667, 0.1667, 0.4778], ["C", 0.8333, 0.5, 0.4778], ["C", 0.0, 0.8333, 0.4778], ["C", 0.0, 0.3333, 0.4778], ["Si", 0.1667, 0.6667, 0.4363], ["Si", 0.3333, 0.0, 0.4363], ["Si", 0.1667, 0.1667, 0.4363], ["Si", 0.3333, 0.5, 0.4363], ["Si", 0.5, 0.8333, 0.4363], ["Si", 0.5, 0.3333, 0.4363], ["Si", 0.6667, 0.6667, 0.4363], ["Si", 0.8333, 0.0, 0.4363], ["Si", 0.6667, 0.1667, 0.4363], ["Si", 0.8333, 0.5, 0.4363], ["Si", 0.0, 0.8333, 0.4363], ["Si", 0.0, 0.3333, 0.4363], ["C", 1.0, 0.5, 0.4226], ["C", 0.1667, 0.8333, 0.4226], ["C", 0.0, 0.0, 0.4226], ["C", 0.1667, 0.3333, 0.4226], ["C", 0.3333, 0.6667, 0.4226], ["C", 0.3333, 0.1667, 0.4226], ["C", 0.5, 0.5, 0.4226], ["C", 0.6667, 0.8333, 0.4226], ["C", 0.5, 1.0, 0.4226], ["C", 0.6667, 0.3333, 0.4226], ["C", 0.8333, 0.6667, 0.4226], ["C", 0.8333, 0.1667, 0.4226], ["Si", 1.0, 0.5, 0.381], ["Si", 0.1667, 0.8333, 0.381], ["Si", 0.0, 0.0, 0.381], ["Si", 0.1667, 0.3333, 0.381], ["Si", 0.3333, 0.6667, 0.381], ["Si", 0.3333, 0.1667, 0.381], ["Si", 0.5, 0.5, 0.381], ["Si", 0.6667, 0.8333, 0.381], ["Si", 0.5, 1.0, 0.381], ["Si", 0.6667, 0.3333, 0.381], ["Si", 0.8333, 0.6667, 0.381], ["Si", 0.8333, 0.1667, 0.381], ["C", 0.1667, 0.6667, 0.3671], ["C", 0.3333, 0.0, 0.3671], ["C", 0.1667, 0.1667, 0.3671], ["C", 0.3333, 0.5, 0.3671], ["C", 0.5, 0.8333, 0.3671], ["C", 0.5, 0.3333, 0.3671], ["C", 0.6667, 0.6667, 0.3671], ["C", 0.8333, 0.0, 0.3671], ["C", 0.6667, 0.1667, 0.3671], ["C", 0.8333, 0.5, 0.3671], ["C", 0.0, 0.8333, 0.3671], ["C", 0.0, 0.3333, 0.3671], ["H", 0.1667, 0.6667, 0.3436], ["H", 0.3333, 0.0, 0.3436], ["H", 0.1667, 0.1667, 0.3436], ["H", 0.3333, 0.5, 0.3436], ["H", 0.5, 0.8333, 0.3436], ["H", 0.5, 0.3333, 0.3436], ["H", 0.6667, 0.6667, 0.3436], ["H", 0.8333, 0.0, 0.3436], ["H", 0.6667, 0.1667, 0.3436], ["H", 0.8333, 0.5, 0.3436], ["H", 0.0, 0.8333, 0.3436], ["H", 0.0, 0.3333, 0.3436], ["Si", 0.9982, 0.4932, 1.0], ["Si", 0.1639, 0.8285, 0.0016], ["Si", 0.0011, 0.9997, 0.9996], ["Si", 0.1648, 0.3353, 0.0001], ["Si", 0.3306, 0.6679, 0.9994], ["Si", 0.3323, 0.1636, 0.9994], ["Si", 0.4954, 0.5004, 0.9989], ["Si", 0.6615, 0.8283, 0.9985], ["Si", 0.5013, 0.9991, 0.9995], ["Si", 0.6746, 0.3293, 0.9992], ["Si", 0.8298, 0.6642, 0.9986], ["Si", 0.8321, 0.1578, 0.0007], ["C", 0.1633, 0.662, 0.0141], ["C", 0.3325, 0.998, 0.0135], ["C", 0.1678, 0.1675, 0.0132], ["C", 0.3322, 0.5008, 0.0136], ["C", 0.4993, 0.8325, 0.0134], ["C", 0.5028, 0.3329, 0.0111], ["C", 0.6639, 0.6635, 0.0127], ["C", 0.8312, 0.9922, 0.0137], ["C", 0.6674, 0.1635, 0.014], ["C", 0.8335, 0.4995, 0.0131], ["C", 0.9972, 0.8308, 0.0133], ["C", 0.997, 0.3285, 0.0143], ["Si", 0.1659, 0.6653, 0.0554], ["Si", 0.3332, 0.9997, 0.0552], ["Si", 0.1668, 0.1667, 0.055], ["Si", 0.3333, 0.5005, 0.0551], ["Si", 0.5002, 0.8333, 0.0549], ["Si", 0.5009, 0.3335, 0.0544], ["Si", 0.6662, 0.6662, 0.0548], ["Si", 0.8325, 0.998, 0.0551], ["Si", 0.6668, 0.1661, 0.0553], ["Si", 0.8333, 0.5001, 0.0549], ["Si", 0.9988, 0.8326, 0.0551], ["Si", 0.9994, 0.3325, 0.0554], ["C", 0.1667, 0.5, 0.0691], ["C", 0.3333, 0.8333, 0.0691], ["C", 0.1667, 1.0, 0.0691], ["C", 0.3333, 0.3333, 0.0691], ["C", 0.5, 0.6667, 0.0691], ["C", 0.5, 0.1667, 0.0691], ["C", 0.6667, 0.5, 0.0691], ["C", 0.8333, 0.8333, 0.0691], ["C", 0.6667, 1.0, 0.0691], ["C", 0.8333, 0.3333, 0.0691], ["C", 0.0, 0.6667, 0.0691], ["C", 0.0, 0.1667, 0.0691], ["Si", 0.1667, 0.5, 0.1107], ["Si", 0.3333, 0.8333, 0.1107], ["Si", 0.1667, 1.0, 0.1107], ["Si", 0.3333, 0.3333, 0.1107], ["Si", 0.5, 0.6667, 0.1107], ["Si", 0.5, 0.1667, 0.1107], ["Si", 0.6667, 0.5, 0.1107], ["Si", 0.8333, 0.8333, 0.1107], ["Si", 0.6667, 1.0, 0.1107], ["Si", 0.8333, 0.3333, 0.1107], ["Si", 0.0, 0.6667, 0.1107], ["Si", 0.0, 0.1667, 0.1107], ["C", 0.1667, 0.6667, 0.1245], ["C", 0.3333, 0.0, 0.1245], ["C", 0.1667, 0.1667, 0.1245], ["C", 0.3333, 0.5, 0.1245], ["C", 0.5, 0.8333, 0.1245], ["C", 0.5, 0.3333, 0.1245], ["C", 0.6667, 0.6667, 0.1245], ["C", 0.8333, 0.0, 0.1245], ["C", 0.6667, 0.1667, 0.1245], ["C", 0.8333, 0.5, 0.1245], ["C", 0.0, 0.8333, 0.1245], ["C", 0.0, 0.3333, 0.1245], ["Si", 0.1667, 0.6667, 0.166], ["Si", 0.3333, 0.0, 0.166], ["Si", 0.1667, 0.1667, 0.166], ["Si", 0.3333, 0.5, 0.166], ["Si", 0.5, 0.8333, 0.166], ["Si", 0.5, 0.3333, 0.166], ["Si", 0.6667, 0.6667, 0.166], ["Si", 0.8333, 0.0, 0.166], ["Si", 0.6667, 0.1667, 0.166], ["Si", 0.8333, 0.5, 0.166], ["Si", 0.0, 0.8333, 0.166], ["Si", 0.0, 0.3333, 0.166], ["C", 1.0, 0.5, 0.1797], ["C", 0.1667, 0.8333, 0.1797], ["C", 0.0, 0.0, 0.1797], ["C", 0.1667, 0.3333, 0.1797], ["C", 0.3333, 0.6667, 0.1797], ["C", 0.3333, 0.1667, 0.1797], ["C", 0.5, 0.5, 0.1797], ["C", 0.6667, 0.8333, 0.1797], ["C", 0.5, 1.0, 0.1797], ["C", 0.6667, 0.3333, 0.1797], ["C", 0.8333, 0.6667, 0.1797], ["C", 0.8333, 0.1667, 0.1797], ["Si", 1.0, 0.5, 0.2214], ["Si", 0.1667, 0.8333, 0.2214], ["Si", 0.0, 0.0, 0.2214], ["Si", 0.1667, 0.3333, 0.2214], ["Si", 0.3333, 0.6667, 0.2214], ["Si", 0.3333, 0.1667, 0.2214], ["Si", 0.5, 0.5, 0.2214], ["Si", 0.6667, 0.8333, 0.2214], ["Si", 0.5, 1.0, 0.2214], ["Si", 0.6667, 0.3333, 0.2214], ["Si", 0.8333, 0.6667, 0.2214], ["Si", 0.8333, 0.1667, 0.2214], ["C", 0.1667, 0.6667, 0.2352], ["C", 0.3333, 0.0, 0.2352], ["C", 0.1667, 0.1667, 0.2352], ["C", 0.3333, 0.5, 0.2352], ["C", 0.5, 0.8333, 0.2352], ["C", 0.5, 0.3333, 0.2352], ["C", 0.6667, 0.6667, 0.2352], ["C", 0.8333, 0.0, 0.2352], ["C", 0.6667, 0.1667, 0.2352], ["C", 0.8333, 0.5, 0.2352], ["C", 0.0, 0.8333, 0.2352], ["C", 0.0, 0.3333, 0.2352], ["H", 0.1667, 0.6667, 0.2587], ["H", 0.3333, 0.0, 0.2587], ["H", 0.1667, 0.1667, 0.2587], ["H", 0.3333, 0.5, 0.2587], ["H", 0.5, 0.8333, 0.2587], ["H", 0.5, 0.3333, 0.2587], ["H", 0.6667, 0.6667, 0.2587], ["H", 0.8333, 0.0, 0.2587], ["H", 0.6667, 0.1667, 0.2587], ["H", 0.8333, 0.5, 0.2587], ["H", 0.0, 0.8333, 0.2587], ["H", 0.0, 0.3333, 0.2587], ["O", 0.994, 0.6914, 0.6988], ["La", 0.4511, 0.9151, 0.7332], ["La", 0.1723, 0.21, 0.9305], ["O", 0.3346, 0.1623, 0.9625], ["Dy", 0.7333, 0.327, 0.7411], ["Dy", 0.9325, 0.7222, 0.7906], ["O", 0.009, 0.0066, 0.9635], ["Dy", 0.1158, 0.6246, 0.7367], ["O", 0.1594, 0.82, 0.9655], ["O", 0.9203, 0.9271, 0.8601], ["O", 0.151, 0.3515, 0.7769], ["Dy", 0.1555, 0.7008, 0.6638], ["O", 0.6495, 0.8126, 0.962], ["O", 0.4898, 0.5256, 0.8293], ["O", 0.3042, 0.4462, 0.8959], ["O", 0.8303, 0.1271, 0.6389], ["O", 0.6987, 0.1529, 0.8886], ["O", 0.6633, 0.9275, 0.8411], ["O", 0.7958, 0.2406, 0.7777], ["O", 0.6854, 0.3424, 0.6418], ["Dy", 0.098, 0.9376, 0.7223], ["O", 0.8274, 0.6638, 0.9616], ["O", 0.9344, 0.1383, 0.8144], ["La", 0.1518, 0.9545, 0.8642], ["O", 0.2962, 0.7133, 0.7016], ["O", 0.1693, 0.3457, 0.6399], ["O", 0.5163, 0.5022, 0.6401], ["La", 0.5442, 0.3612, 0.9355], ["O", 0.1351, 0.8942, 0.8109], ["Dy", 0.8623, 0.2801, 0.9321], ["O", 0.9327, 0.8799, 0.757], ["O", 0.1627, 0.3455, 0.9644], ["Dy", 0.7008, 0.713, 0.7437], ["O", 0.6329, 0.8726, 0.7442], ["O", 0.6949, 0.3239, 0.9623], ["O", 0.8403, 0.7094, 0.6381], ["O", 0.9905, 0.0869, 0.6965], ["O", 0.6994, 0.7121, 0.6938], ["Dy", 0.9915, 0.3741, 0.8032], ["La", 0.1013, 0.0954, 0.7945], ["La", 0.8668, 0.2908, 0.6712], ["O", 0.8122, 0.5985, 0.8309], ["O", 0.6532, 0.1522, 0.7043], ["La", 0.8339, 0.886, 0.9284], ["O", 0.9645, 0.3911, 0.7201], ["O", 0.3676, 0.9415, 0.8455], ["O", 0.8298, 0.1399, 0.9654], ["O", 0.9526, 0.1469, 0.9081], ["O", 0.5013, 0.0065, 0.9636], ["O", 0.7178, 0.7457, 0.7973], ["Dy", 0.7604, 0.5623, 0.674], ["O", 0.1727, 0.8607, 0.6369], ["O", 0.6346, 0.8147, 0.6381], ["Dy", 0.4465, 0.6549, 0.9302], ["O", 0.623, 0.7909, 0.8956], ["La", 0.7075, 0.9835, 0.7898], ["Dy", 0.3536, 0.5381, 0.7911], ["O", 0.2395, 0.5927, 0.8287], ["Dy", 0.4185, 0.3572, 0.8641], ["Dy", 0.4998, 0.1648, 0.6693], ["O", 0.3078, 0.1018, 0.6984], ["Dy", 0.524, 0.9251, 0.875], ["La", 0.4356, 0.6073, 0.6725], ["Dy", 0.2599, 0.7778, 0.8022], ["Dy", 0.6181, 0.4692, 0.7975], ["O", 0.1887, 0.1486, 0.7476], ["Dy", 0.0833, 0.2676, 0.7293], ["O", 0.3279, 0.6784, 0.9639], ["O", 0.6073, 0.3819, 0.7031], ["Dy", 0.7039, 0.7369, 0.8474], ["O", 0.2742, 0.1795, 0.8327], ["O", 0.3178, 0.6811, 0.7643], ["O", 0.344, 0.1706, 0.8991], ["O", 0.0181, 0.0139, 0.6374], ["O", 0.4997, 0.0105, 0.6396], ["O", 0.9735, 0.4974, 0.9022], ["O", 0.041, 0.5917, 0.7849], ["Dy", 0.8726, 0.1136, 0.862], ["O", 0.6259, 0.4728, 0.8902], ["La", 0.7818, 0.412, 0.8647], ["Dy", 0.1888, 0.1872, 0.6653], ["O", 0.4937, 0.5091, 0.7599], ["Dy", 0.4118, 0.3069, 0.7312], ["La", 0.3284, 0.958, 0.9328], ["Dy", 0.4329, 0.1165, 0.8107], ["O", 0.3192, 0.6672, 0.6385], ["O", 0.9892, 0.4809, 0.9639], ["O", 0.5772, 0.3059, 0.834], ["O", 0.2011, 0.8528, 0.7494], ["O", 0.5185, 0.2581, 0.7691], ["O", 0.0655, 0.8549, 0.9102], ["Dy", 0.9968, 0.6545, 0.9369], ["O", 0.991, 0.5038, 0.6407], ["O", 0.349, 0.1805, 0.6375], ["O", 0.3289, 0.7502, 0.9004], ["O", 0.4843, 0.5029, 0.9619], ["Dy", 0.8253, 0.9107, 0.6632], ["O", 0.4758, 0.9629, 0.7862], ["Dy", 0.1767, 0.5356, 0.8757], ["O", 0.2739, 0.3715, 0.7024], ["O", 0.7784, 0.5474, 0.7599], ["O", 0.9704, 0.356, 0.8516]]}, "definitions": "The barrier for holes is the channel's valence edge less the insulator's, and that for electrons is the insulator's conduction edge less the channel's. By our own rule, the glass's valence edge passes over one filled level for every 20 anions, which in oxides usually puts it 0.2 to 0.7 eV under the highest, and with nitrogen can put it further. Its conduction edge passes over up to as many empty levels that are spread over fewer than ten atoms.", "notes_on_the_results": {"caveats": ["Half or more of this design's stacks partly crystallised, so its mean barriers aren't those of a wholly amorphous insulator."]}, "run_times": ["r²SCAN and HSE06 on the channel's crystal in our DFT code (8 atoms): 8 s on 16 vCPUs (Intel Xeon).", "melt, quench and vibrations of the glass with PET-MAD, 6 runs (100 atoms): 828 to 2,396 s each on 4 vCPUs (AMD EPYC, Intel Xeon).", "r²SCAN relaxation of the glass in our DFT code, 6 runs (100 atoms): 415 to 586 s each on 16 vCPUs (AMD EPYC, Intel Xeon).", "levels of the glass in our DFT code, once with HSE06 and twice with dielectric-dependent PBE0, 6 runs (100 atoms): 268 to 704 s each on 16 vCPUs (AMD EPYC, Intel Xeon).", "melt and quench of the insulator on the channel with PET-MAD, 10 runs (270 atoms): 791 to 1,910 s each on 16 vCPUs (AMD EPYC, Intel Xeon).", "r²SCAN relaxation of the stack in our DFT code, 10 runs (366 atoms): 298 to 486 s each on 16 vCPUs (AMD EPYC, Intel Xeon)."]}